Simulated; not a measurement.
{"formula": "NpHfN2Te", "space_group": "P2_1/m", "property": "magnetic ground state among collinear orders", "method": {"name": "r²SCAN", "program": "dft", "known_error": "On compounds of Ce, Yb and the actinides in our tests, it told rightly whether a magnet has a net moment or is an antiferromagnet in 29 of 41, and gave moments to 30 of 43 that have no magnetic order."}, "notes": ["The moments are spins alone, and a site's is that within a sphere whose radius is about 0.4 of its atom's shortest bond.", "A label such as N1 counts that element's sites, in the structure's order.", "The values with spin–orbit coupling rest on a further run, with no atom moved and the spins started along c. All the others leave it out. A small change in an actinide's spin doesn't show that the coupling matters little.", "A partly filled 5f shell has several states in r²SCAN, and a calculation can end in one that is up to 0.1 eV per atom above the lowest, with another gap and another ranking of the magnetic orders.", "The moments on neptunium are the spins alone, without the orbital moment, which opposes the spin and is usually as large or larger. The real moments on neptunium, and their order, may be quite different, or they may vanish.", "The fillings of the 5f orbitals in these states weren't compared, so some of the difference between them may not be a coupling of the spins.", "r²SCAN puts the filled 5f levels of neptunium too high and the empty ones too low, so the real gap may be much wider than r²SCAN's."], "caution": "Some of these results are doubtful; see the notes after them.", "structure": {"cell": {"a": 6.811, "b": 4.025, "c": 7.537, "beta": 109.03}, "sites": [["Np", "2e", 0.1746, 0.25, 0.4296], ["Hf", "2e", 0.1354, 0.25, 0.9149], ["N", "2e", 0.9762, 0.25, 0.62], ["N", "2e", 0.9854, 0.25, 0.1158], ["Te", "2e", 0.5364, 0.25, 0.2339]], "relaxed_in": "r²SCAN", "starting_structure": "a calculated one from the Alexandria database"}, "values": {"magnetic_order": "antiferromagnetic", "kind_of_order_is_decided_in_this_method": true, "net_moment_μB_per_formula_unit": 0.0, "site_moments_μB": {"Np": [2.54, -2.54], "N1": [0.03, -0.03]}, "with_spin_orbit": {"sizes_of_spin_moments_μB": {"Np": 2.38}}, "without_it_on_the_same_k_points": {"sizes_of_spin_moments_μB": {"Np": 2.54}}, "list_of_orders": [{"order": "the ground state's order (spins opposed in half of the Np–Np pairs at 3.51 Å, half at 6.50 Å and all at 6.87 Å)", "energy_meV_per_magnetic_atom": -28}, {"order": "spins opposed in half of the Np–Np pairs at 3.51 Å, half at 6.50 Å and none at 6.87 Å", "energy_meV_per_magnetic_atom": -27}, {"order": "spins opposed in all of the Np–Np pairs at 3.51 Å, none at 6.50 Å and all at 6.87 Å", "energy_meV_per_magnetic_atom": -5.6}, {"order": "spins opposed in all of the Np–Np pairs at 3.51 Å, none at 6.50 Å and none at 6.87 Å", "energy_meV_per_magnetic_atom": -5.4}, {"order": "parallel spins", "energy_meV_per_magnetic_atom": 0}]}, "ground_state": {"method": "r²SCAN", "program": "dft", "energy_above_hull_meV_per_atom": 30}, "notes_on_the_results": {"notes": ["By their coarse meshes of k-points, the list's energies can be several meV off.", "Spins are opposed in half of the Np–Np pairs at 3.53 Å and in all at 4.03 Å. The spins form alternating (110) layers, 3.4 Å apart.", "This is the lowest state found from 11 collinear starts. The list's distances and energies, per Np, are from rougher runs with fewer k-points, on the structure relaxed from parallel spins. With the two compared states relaxed and with the full k-points, this state lies 44 meV per Np below parallel spins. The list leaves out further states, from −4.3 up. In the list, the state at 0 is a metal.", "In its magnetic order, a distortion strains the crystal by up to 0.4%, which is averaged out in the structure that is given.", "The ground state's band edges weren't searched for again with spin–orbit coupling, so its gap with that may be too wide."]}}